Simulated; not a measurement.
{"formula": "Ba4Ga4SnSe12", "space_group": "P-42_1c", "property": "relaxed structure and ground state", "method": {"name": "r²SCAN0", "program": "dft", "in_general": "The crystal is relaxed with density functional theory in a plane-wave PAW code, using r²SCAN0, a hybrid of r²SCAN with a quarter of exact exchange, with spin. DFT starts from a learned potential's guess (PET-MAD or PET-OMat) where that lies near the starting structure, and from the starting structure too where the guess goes far. A few collinear magnetic orders are tried wherever a moment survives, and the relaxation keeps the starting symmetry unless such an order lowers it. All this is at 0 K, for perfectly ordered crystals, without zero-point energy, spin–orbit coupling, a Hubbard U or long-range dispersion forces. Here r²SCAN relaxes each crystal first and searches its magnetic orders. r²SCAN0 then relaxes it again on a coarser k-mesh, and its energy is corrected to the usual mesh by the change that r²SCAN shows between the two. In HSE06, where we tested it, that leaves an error of about 2 meV per atom in an insulator, and up to 20 in a metal. Where both functionals give a crystal no moments and a gap of over 0.15 eV, and r²SCAN shows that the coarser mesh displaces its structure, that is corrected in the same way.", "caveats": ["r²SCAN0 is meant for wide gaps. In our tests, those that it put under 5 eV were 0.8 eV too wide on average."]}, "values": {"volume_Å3_per_atom": 29.3, "density_g_per_cm3": 5.11, "formation_energy_eV_per_atom": -1.491, "band_gap_eV": 3.46, "least_direct_gap_eV": 3.46, "magnetic_order": "none"}, "structure": {"cell": {"a": 13.732, "c": 6.526}, "sites": [["Ba", "8e", 0.0207, 0.3062, 0.4548], ["Ga", "8e", 0.1431, 0.7553, 0.9523], ["Sn", "2a", 0, 0, 0], ["Se", "8e", 0.0149, 0.6422, 0.9569], ["Se", "8e", 0.0931, 0.8948, 0.7518], ["Se", "8e", 0.1963, 0.7917, 0.294]], "relaxed_in": "r²SCAN0", "starting_structure": "a measured one from the Crystallography Open Database", "before_relaxation": {"space_group": "P-42_1c", "cell": {"a": 13.607, "c": 6.509}, "sites": [["Ba", "8e", 0.0213, 0.3015, 0.4539], ["Ga", "8e", 0.1412, 0.7594, 0.9468], ["Sn", "2a", 0, 0, 0], ["Se", "8e", 0.0125, 0.6402, 0.9571], ["Se", "8e", 0.0877, 0.899, 0.7508], ["Se", "8e", 0.1962, 0.793, 0.2931]]}}, "measured": ["Measured at 153 K: a = 13.607 Å and c = 6.509 Å (Yin et al., Dalton Transactions, 2014; COD 7033349). The relaxed volume is 2.1% larger. In the measured cell, the relaxed fractional coordinates put every atom within 0.10 Å of its measured place."], "notes_on_the_results": {"notes": ["Relaxed Ba₄Ga₄SnSe₁₂: space group P-42_1c, 42 atoms in the primitive cell, 29.30 Å³ per atom, 5.11 g/cm³", "Neighbours: Ba has 9 Se (8 at 3.32 to 3.72 and 1 at 4.22 Å) and 3 Ga (1 at 3.85, 1 at 4.04 and 1 at 4.06 Å) [1 more Se at 4.83 Å]. Ga has 4 Se at 2.35 to 2.43 Å [GaSe₄ tetrahedron, angles 102 to 115°]. Sn has 4 Se at 2.52 Å [SnSe₄ tetrahedron, angles 100 to 114°]. Se1 has 1 Ga at 2.35 Å and 4 Ba (2 at 3.32, 1 at 3.36 and 1 at 3.39 Å). Se2 has 1 Ga at 2.42 Å, 1 Sn at 2.52 Å (Ga–Se–Sn 104°) and 2 Ba at 3.42 and 3.72 Å. Se3 has 2 Ga at 2.40 and 2.43 Å (109° apart) and 3 Ba (1 at 3.41, 1 at 3.43 and 1 at 4.22 Å). The shortest Ga–Sn distance is 3.90 Å and Ga–Ga 3.92 Å.", "Formation energy: −1.491 eV per atom, from bcc Ba (space group Im-3m), α-Ga (space group Cmce), grey Sn (space group Fd-3m) and trigonal Se (space group P3_121).", "Magnetism: no moments.", "r²SCAN had relaxed the crystal to 29.55 Å³ per atom.", "Band gap (r²SCAN0): 3.46 eV, direct, at Γ. On this structure r²SCAN's gap is 2.03 eV, and direct. r²SCAN0 is meant for wide gaps. In our tests, those that it put under 5 eV were 0.8 eV too wide on average."]}, "run_times": {"this_calculation": ["The learned potential PET-MAD, first guess at the structure, which DFT may not use (42 atoms): 18 s on 4 vCPUs (AMD EPYC).", "r²SCAN single point, 3 runs (42 atoms): from 23 s (8 k-points, spin-polarised) to 69 s (32 k-points) on 16 vCPUs, summing to 2.0 min.", "r²SCAN single point (42 atoms, 4 k-points): 26 s on 4 vCPUs (AMD EPYC).", "r²SCAN relaxation (42 atoms, 8 k-points, 5 steps): 2.3 min on 4 vCPUs (Intel Xeon Platinum 8259CL).", "r²SCAN0 relaxation (42 atoms, 4 k-points, 6 steps): 1.9 min on 32 vCPUs (AMD EPYC).", "r²SCAN single point with band energies, 2 runs (42 atoms, 8 k-points): 55 s (bands at 14 k-points) and 2.0 min (bands at 47 k-points) on 16 vCPUs (Intel Xeon).", "r²SCAN0 single point with band energies (42 atoms, 4 k-points, bands at 3 k-points): 1.9 min on 32 vCPUs (AMD EPYC).", "Together these used 3.6 vCPU-hours."]}}